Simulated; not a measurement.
{"series": "Adatoms on Al(111) under 3% of biaxial compression", "what_changes": "the adatom", "about": "These values are gathered from the members' own records, and the series may have further members that aren't given here. A pair of members is compared in the methods that have both. The methods disagree on it if two put it in opposite orders, each by more than any stated margin, and it's otherwise too close to tell if one is within that margin. Signs are counted likewise. A percentage is null where the mean size is within the margin. Agreement between methods doesn't show that they're right.", "quantities": [{"quantity": "barrier for hopping, in the easiest direction, in eV", "methods_and_checks": ["Plane-wave PAW in the DFT code. Sites and paths were searched on a learned potential that was corrected to each member's first method, and were converged in every semilocal one, while any hybrid's values are single points. A barrier for hopping is the highest saddle on the lowest route that was found from the adatom's lowest site to a copy of it, less that site's energy. On flat faces, mostly of metals, r²SCAN+rVV10's barriers have a median error of 26% against 87 measurements, which misses our mark of 20%. No strained, capped, alloyed or partly covered metal was among them."], "members": [{"member": "Al", "r²SCAN+rVV10": 0.029, "PBEsol": 0.015, "RPBE": 0.015}, {"member": "Ti", "note": "Its own record lists a doubt.", "r²SCAN+rVV10": 0.074, "PBEsol": 0.234, "RPBE": 0.141}, {"member": "Mn", "r²SCAN+rVV10": 0.032, "PBEsol": 0.034, "RPBE": 0.023}, {"member": "Co", "note": "Its own record lists a doubt, and the adatom is only metastable on the surface. A rearranged structure has an adsorption energy of -4.76 eV in r²SCAN+rVV10.", "r²SCAN+rVV10": 0.124, "PBEsol": 0.206, "RPBE": 0.16}, {"member": "Ni", "r²SCAN+rVV10": 0.04, "PBEsol": 0.084, "RPBE": 0.062}, {"member": "Cu", "r²SCAN+rVV10": 0.044, "PBEsol": 0.024, "RPBE": 0.043}, {"member": "Mo", "note": "Its own record lists a doubt, and the adatom is only metastable on the surface. A rearranged structure has an adsorption energy of -5.59 eV in r²SCAN+rVV10.", "r²SCAN+rVV10": 0.259, "PBEsol": 0.441, "RPBE": 0.315}, {"member": "Ag", "r²SCAN+rVV10": 0.069, "PBEsol": 0.058, "RPBE": 0.061}, {"member": "Ta", "note": "Its own record lists a doubt, and the adatom is only metastable on the surface. A rearranged structure has an adsorption energy of -7.60 eV in r²SCAN+rVV10.", "r²SCAN+rVV10": 0.641, "PBEsol": 0.671, "RPBE": 0.577}, {"member": "W", "note": "Its own record lists a doubt, and the adatom is only metastable on the surface. A rearranged structure has an adsorption energy of -7.38 eV in r²SCAN+rVV10.", "r²SCAN+rVV10": 0.547, "PBEsol": 0.615, "RPBE": 0.511}, {"member": "Ir", "r²SCAN+rVV10": 0.255, "PBEsol": 0.201, "RPBE": 0.233}, {"member": "Pt", "r²SCAN+rVV10": 0.115, "PBEsol": 0.092, "RPBE": 0.111}, {"member": "Au", "r²SCAN+rVV10": 0.124, "PBEsol": 0.094, "RPBE": 0.114}], "agreement": {"margin": 0.02, "all methods": {"on_each_member's_sign": {"agree": 12, "disagree": 0, "too_close_to_tell": 1}, "on_each_pair's_order": {"agree": 58, "disagree": 5, "too_close_to_tell": 15}}, "PBEsol against r²SCAN+rVV10": {"on_each_member's_sign": {"agree": 12, "disagree": 0, "too_close_to_tell": 1}, "on_each_pair's_order": {"agree": 59, "disagree": 5, "too_close_to_tell": 14}, "mean_difference": 0.032, "mean_absolute_difference_as_percent_of_the_mean_size": 30.6, "mean_absolute_difference_in_changes_between_members_as_percent_of_their_mean_size": 40.5}, "RPBE against r²SCAN+rVV10": {"on_each_member's_sign": {"agree": 12, "disagree": 0, "too_close_to_tell": 1}, "on_each_pair's_order": {"agree": 62, "disagree": 2, "too_close_to_tell": 14}, "mean_difference": 0.001, "mean_absolute_difference_as_percent_of_the_mean_size": 14.8, "mean_absolute_difference_in_changes_between_members_as_percent_of_their_mean_size": 20.3}}}, {"quantity": "adsorption energy, in eV", "methods_and_checks": ["Plane-wave PAW in the DFT code. Sites and paths were searched on a learned potential that was corrected to each member's first method, and were converged in every semilocal one, while any hybrid's values are single points. An adsorption energy is from the clean slab and the free atom, and is negative where the atom binds. Against 26 measured adsorption energies of metal atoms, nearly all on metals, r²SCAN+rVV10's median error is 26% (0.53 eV; always guessing the measured median gives 15%), and it binds too strongly in 21. That misses our mark of 10%."], "members": [{"member": "Al", "r²SCAN+rVV10": -2.594, "PBEsol": -2.746, "RPBE": -2.24}, {"member": "Ti", "note": "Its own record lists a doubt.", "r²SCAN+rVV10": -2.779, "PBEsol": -3.821, "RPBE": -2.982}, {"member": "Mn", "r²SCAN+rVV10": -1.925, "PBEsol": -2.362, "RPBE": -1.717}, {"member": "Co", "note": "Its own record lists a doubt, and the adatom is only metastable on the surface. A rearranged structure has an adsorption energy of -4.76 eV in r²SCAN+rVV10.", "r²SCAN+rVV10": -3.001, "PBEsol": -4.197, "RPBE": -3.016}, {"member": "Ni", "r²SCAN+rVV10": -3.681, "PBEsol": -4.535, "RPBE": -3.526}, {"member": "Cu", "r²SCAN+rVV10": -2.888, "PBEsol": -2.992, "RPBE": -2.309}, {"member": "Mo", "note": "Its own record lists a doubt, and the adatom is only metastable on the surface. A rearranged structure has an adsorption energy of -5.59 eV in r²SCAN+rVV10.", "r²SCAN+rVV10": -2.652, "PBEsol": -3.954, "RPBE": -2.84}, {"member": "Ag", "r²SCAN+rVV10": -2.208, "PBEsol": -2.337, "RPBE": -1.629}, {"member": "Ta", "note": "Its own record lists a doubt, and the adatom is only metastable on the surface. A rearranged structure has an adsorption energy of -7.60 eV in r²SCAN+rVV10.", "r²SCAN+rVV10": -4.755, "PBEsol": -5.625, "RPBE": -4.466}, {"member": "W", "note": "Its own record lists a doubt, and the adatom is only metastable on the surface. A rearranged structure has an adsorption energy of -7.38 eV in r²SCAN+rVV10.", "r²SCAN+rVV10": -4.013, "PBEsol": -5.129, "RPBE": -3.98}, {"member": "Ir", "r²SCAN+rVV10": -6.547, "PBEsol": -7.418, "RPBE": -6.092}, {"member": "Pt", "r²SCAN+rVV10": -6.192, "PBEsol": -6.522, "RPBE": -5.445}, {"member": "Au", "r²SCAN+rVV10": -3.473, "PBEsol": -3.561, "RPBE": -2.7}], "agreement": {"margin": 0.02, "all methods": {"on_each_member's_sign": {"agree": 13, "disagree": 0}, "on_each_pair's_order": {"agree": 71, "disagree": 7}}, "PBEsol against r²SCAN+rVV10": {"on_each_member's_sign": {"agree": 13, "disagree": 0}, "on_each_pair's_order": {"agree": 71, "disagree": 7}, "mean_difference": -0.653, "mean_absolute_difference_as_percent_of_the_mean_size": 18.2, "mean_absolute_difference_in_changes_between_members_as_percent_of_their_mean_size": 33.3}, "RPBE against r²SCAN+rVV10": {"on_each_member's_sign": {"agree": 13, "disagree": 0}, "on_each_pair's_order": {"agree": 72, "disagree": 6}, "mean_difference": 0.29, "mean_absolute_difference_as_percent_of_the_mean_size": 9.8, "mean_absolute_difference_in_changes_between_members_as_percent_of_their_mean_size": 24.4}}}, {"quantity": "barrier for exchange with a surface atom, in eV", "methods_and_checks": ["Plane-wave PAW in the DFT code. Sites and paths were searched on a learned potential that was corrected to each member's first method, and were converged in every semilocal one, while any hybrid's values are single points. In an exchange the adatom takes a surface atom's place, and that atom becomes the adatom. On flat faces, mostly of metals, r²SCAN+rVV10's barriers have a median error of 26% against 87 measurements, which misses our mark of 20%. No strained, capped, alloyed or partly covered metal was among them."], "members": [{"member": "Ni", "r²SCAN+rVV10": 0.479, "PBEsol": 0.473, "RPBE": 0.45}, {"member": "Cu", "r²SCAN+rVV10": 0.544, "PBEsol": 0.512, "RPBE": 0.522}, {"member": "Mo", "note": "Its own record lists a doubt, and the adatom is only metastable on the surface. A rearranged structure has an adsorption energy of -5.59 eV in r²SCAN+rVV10.", "r²SCAN+rVV10": 0.793, "PBEsol": 0.909, "RPBE": 0.748}, {"member": "Ir", "r²SCAN+rVV10": 0.502, "PBEsol": 0.521, "RPBE": 0.505}, {"member": "Pt", "r²SCAN+rVV10": 0.458, "PBEsol": 0.396, "RPBE": 0.445}, {"member": "Au", "r²SCAN+rVV10": 0.574, "PBEsol": 0.529, "RPBE": 0.56}], "agreement": {"margin": 0.02, "all methods": {"on_each_member's_sign": {"agree": 6, "disagree": 0}, "on_each_pair's_order": {"agree": 11, "disagree": 0, "too_close_to_tell": 4}}, "PBEsol against r²SCAN+rVV10": {"on_each_member's_sign": {"agree": 6, "disagree": 0}, "on_each_pair's_order": {"agree": 12, "disagree": 0, "too_close_to_tell": 3}, "mean_difference": -0.00167, "mean_absolute_difference_as_percent_of_the_mean_size": 8.4, "mean_absolute_difference_in_changes_between_members_as_percent_of_their_mean_size": 55.3}, "RPBE against r²SCAN+rVV10": {"on_each_member's_sign": {"agree": 6, "disagree": 0}, "on_each_pair's_order": {"agree": 13, "disagree": 0, "too_close_to_tell": 2}, "mean_difference": -0.02, "mean_absolute_difference_as_percent_of_the_mean_size": 3.8, "mean_absolute_difference_in_changes_between_members_as_percent_of_their_mean_size": 14.8}}}]}